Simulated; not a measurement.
{"formula": "SbSeI", "space_group": "Pnma", "property": "the electronic and static permittivities, Born charges and optical vibrations at Γ", "method": {"name": "the dielectric response, starting from the crystal as relaxed in HSE06", "program": "our DFT code", "as_run": ["Our DFT code calculated the response to a field and the vibrations at Γ by perturbation theory in HSE06, for the relaxed crystal. The force constants come from a coarser k-mesh than usual, and are corrected by the change that r²SCAN shows between the two."], "in_general": "Perturbation theory gives the electronic permittivity and, except in most magnets, the Born charges. Where it can't take the ground state's functional, another stands in. Harmonic vibrations give the ions' part. Against measurements, r²SCAN's electronic permittivity was typically 5% off (HSE06's 2%), at worst 31% high or 66% low, and the top frequency 3%. Across 120 crystals, r²SCAN's static permittivity was typically 4% off below 20, and 21% above. Our DFT code gives the electrons' response and force constants. A repeat uses VASP. Our own scripts take slopes where runs give only forces or Berry phases, impose symmetry and sum rules, find the modes, and apply Gonze and Lee's formulas."}, "notes": ["Our DFT code calculated the response to a field and the vibrations at Γ by perturbation theory in HSE06, for the relaxed crystal. The force constants come from a coarser k-mesh than usual, and are corrected by the change that r²SCAN shows between the two."], "caution": "Some of these results are doubtful; see the notes after them.", "values": {"electronic_permittivity": null, "static_permittivity": null, "refractive_index": null, "birefringence": null, "lowest_optical_vibration_at_Γ_in_cm⁻¹": null, "highest_vibration_at_Γ_without_the_longitudinal_shift_in_cm⁻¹": null, "highest_vibration_at_Γ_with_the_longitudinal_shift_in_cm⁻¹": null}, "structure": {"cell": {"a": 9.128, "b": 4.158, "c": 10.994}, "sites": [["Sb", "4c", 0.0991, 0.25, 0.1288], ["Se", "4c", 0.3378, 0.25, 0.4645], ["I", "4c", 0.0287, 0.25, 0.6885]], "relaxed_in": "HSE06", "starting_structure": "a measured one from the Crystallography Open Database"}, "notes_on_the_results": {"notes": ["This tool's values are printed only as calculated, and are too unsure to count as results. The response to a field didn't converge with the k-points of our usual mesh, and a run on a finer one gave no result.", "Electronic permittivity ε∞, with the ions held: 5.01 along a, 10.62 along b and 6.94 along c, with a mean of 7.52. Well below the gap and above the vibrations, the mean gives a refractive index of 2.743, and the birefringence is 1.020.", "Born charges in e, as means over directions: Sb +4.03 (principal values +1.52, +3.48 and +7.10), Se −1.88 (principal values −3.68, −1.54 and −0.42), I −2.15 (principal values −3.41, −2.51 and −0.53).", "The static permittivity is too unsure to count as a result. A polar vibration, at 5 cm⁻¹, is too near zero to tell whether the crystal would distort, since for such a vibration a real frequency under 20 cm⁻¹ can't be told from an imaginary one. As calculated, the static permittivity would be 7.00 along a, 10012 along b and 15.9 along c, with a mean of 3345. The polar vibrations' mean frequency, weighted by what each adds and taken over inverse squares, is only roughly 5 cm⁻¹.", "Optical vibrations at Γ, without the longitudinal shift, run from 5 to 231 cm⁻¹, and number 33. The lowest one's kinetic energy is 57% Sb and 42% I, and the highest one's 59% Se and 41% Sb. With the field that a long polar wave brings, the highest frequency in any direction is 235 cm⁻¹."], "on_the_method": {"caveats": ["This tool's values are printed only as calculated, and are too unsure to count as results.", "The static permittivity is too unsure to count as a result. A polar vibration, at 5 cm⁻¹, is too near zero to tell whether the crystal would distort, since for such a vibration a real frequency under 20 cm⁻¹ can't be told from an imaginary one."]}}, "run_times": {"this_calculation": ["Our DFT code, HSE06 DFPT Γ-point phonons with their ground state (12 atoms, 8 k-points): 9.4 min on 16 vCPUs (AMD EPYC).", "Our DFT code, r²SCAN DFPT Γ-point phonons with their ground state (12 atoms, 8 k-points): 6.3 min on 4 vCPUs (Intel Xeon).", "Our DFT code, r²SCAN DFPT Γ-point phonons with their ground state (12 atoms, 40 k-points): 2.1 min on 16 vCPUs (AMD EPYC).", "Our DFT code, HSE06 single point (12 atoms, 12 k-points): 96 s on 16 vCPUs (Intel Xeon).", "Our DFT code, HSE06 DFPT permittivity and Born charges with their ground state (12 atoms, 12 k-points): 7.7 min on 32 vCPUs (AMD EPYC).", "Our DFT code, r²SCAN DFPT permittivity and Born charges with their ground state (12 atoms, 12 k-points): 6.7 min on 4 vCPUs (AMD EPYC).", "Our DFT code, r²SCAN DFPT permittivity and Born charges with their ground state (12 atoms, 40 k-points, 504-point k-mesh for the field's response in a reduced basis): 3.2 min on 16 vCPUs (AMD EPYC).", "Our DFT code, HSE06 DFPT permittivity and Born charges with their ground state, unfinished (12 atoms, 63 k-points): 10 h on 32 vCPUs (Intel Xeon).", "Together these used 329 vCPU-hours."]}}